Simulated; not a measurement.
{"formula": "GeSb2Te4", "space_group": "R3m", "property": "point defect", "of": {"defect": "Sb on Ge's site"}, "method": {"name": "r²SCAN+rVV10 supercell at one k-point, searched from several starting structures in PBEsol, corrected for its size, and set against HSE06's band edges", "program": "VASP 6.6.1, with our DFT code for the band edges and the permittivity, and pydefect 0.10.1 for the correction", "known_error": "This sort of defect wasn't checked systematically, but donors' levels deeper than 0.1 eV were 0.4 eV from measured ones on average, and anion vacancies' 0.6 eV; formation energies were 0.5 eV off for Schottky and Frenkel pairs, nearly all in halides, and a like calculation of neutral oxygen vacancies was 0.8 eV off."}, "notes": ["Only the nearest neighbours are listed, so longer bonds may be left out.", "The remaining notes are on the crystal's structure and ground state.", "Without spin–orbit coupling, a narrow gap in r²SCAN+rVV10 of a compound of Sb, Te, Hg or Tl can be too wide as well as too narrow.", "With spin–orbit coupling a gap in r²SCAN+rVV10 is usually too narrow, so it needn't be nearer the real one than the gap without."], "caution": "Some of these results are doubtful; see the notes after them.", "structure": {"cell": {"a": 4.223, "c": 42.779}, "sites": [["Ge", "3a", 0, 0, 0], ["Sb", "3a", 0, 0, 0.2422], ["Sb", "3a", 0, 0, 0.4816], ["Te", "3a", 0, 0, 0.1081], ["Te", "3a", 0, 0, 0.3663], ["Te", "3a", 0, 0, 0.6164], ["Te", "3a", 0, 0, 0.8624]], "relaxed_in": "r²SCAN+rVV10", "starting_structure": "a calculated one from the Materials Project"}, "values": {"host_band_gap_eV": 0.4, "stable_charges": [1, 0], "transition_levels": [{"charges": "+1/0", "above_valence_band_eV": 0.4, "below_conduction_band_eV": 0.0, "kind": "shallow donor"}], "formation_energy_with_fermi_level_at_valence_band_top_eV": {"+1": 0.1, "0": 0.51}, "formation_energy_with_fermi_level_in_mid_gap_eV": 0.3, "growth_for_these_energies": {"favours_the_defect": "most", "chemical_potentials_from_elements_at_0_K_eV": {"Sb": -0.11, "Ge": 0.0}, "in_equilibrium_with": ["the phases into which the crystal would decompose, in its place", "elemental Ge", "solid GeSbTe₃ (structure by analogy)", "solid GeSb₆Te₁₀ (structure by analogy)"]}}, "ground_state": {"method": "r²SCAN+rVV10", "program": "our DFT code", "energy_above_hull_meV_per_atom": 17, "magnetic_order": "none"}, "notes_on_the_results": {"notes": ["Charges from +1 to −1 were calculated, in a supercell of 49 atoms whose images lie 11.2 Å apart. There, at one mean-value k-point, away from Γ, VASP relaxed ten defect structures with PBEsol, and then, with r²SCAN+rVV10, the best at each charge that the defect held. A relaxation stops, often at its first step in the second functional, once it is predicted to gain under 4 meV more in the first or 8 meV in the second, and that gain is counted. One that runs out of steps may have up to 50 meV left. The size correction (after Kumagai and Oba) uses a static permittivity of 23 to 141 by axis, from our DFT code's perturbation theory with r²SCAN. That functional gives this crystal a direct gap of only 0.33 eV, so the permittivity is a rough one, from a coarse k-mesh that avoids the points of high symmetry.", "Aligned by the mean electrostatic potential, HSE06's valence-band top lies 0.06 eV below r²SCAN+rVV10's, and its conduction-band bottom 0.08 eV above r²SCAN+rVV10's, whose gap is 0.26 eV with the supercell's settings. Spin–orbit coupling is left out, and may narrow that gap by up to a few tenths of an eV. Unless it is said below, a deep level stays put while those edges move, so its depth changes by that edge's shift.", "The level (+1/0) is shallow: no deeper state of its electron was found by a search that began in PBEsol, and a hydrogen-like model with a calculated band mass of 0.32 free-electron masses binds it by under 0.01 eV.", "At a charge of +1, it has 6 Te at 2.88 to 3.40 Å, where Ge had 6 Te at 2.82 to 3.25 Å.", "These energies put the crystal 17 meV per atom above its competing phases of other formulas, which is within the functional's error, so it is taken as level with them, which narrows the chemical potentials' range or fixes them.", "At a charge of −1 the extra electrons spread widely from each of the search's usual starting structures that settled in PBEsol, whose conduction band lies too low. So four distorted starting structures were relaxed again at a k-point where that band lies 0.06 eV higher. None gave a settled structure with those electrons localised in the gap. A DX centre isn't ruled out.", "The remaining notes are on the crystal's structure and ground state.", "The crystal's relaxation moved far from the starting structure.", "Another structure of this formula, one from Alexandria in space group R-3m, lies 9 meV per atom below the crystal."]}, "run_times": {"this_property": ["Our DFT code, r²SCAN single point, 2 runs (7 atoms): 5 s (49 k-points) and 11 s (196 k-points) on 4 vCPUs (AMD EPYC).", "Our DFT code, r²SCAN single point with band energies, 7 runs (7 atoms): from 9 s (100 k-points, bands at 4 k-points) to 18 s (121 k-points, bands at 88 k-points) on 4 vCPUs (AMD EPYC), summing to 84 s.", "Our DFT code, HSE06 single point with band energies, 2 runs (7 atoms, 100 k-points): 30 min (bands at 3 k-points) and 34 min (bands at 5 k-points) on 16 vCPUs (AMD EPYC).", "Our DFT code, r²SCAN DFPT permittivity and Born charges with their ground state (7 atoms, 49 k-points): 7.0 min on 4 vCPUs (AMD EPYC).", "Our DFT code, r²SCAN DFPT Γ-point phonons with their ground state (7 atoms, 49 k-points): 7.3 min on 16 vCPUs (AMD EPYC).", "pydefect, finite-size charge corrections, 9 runs: 2 to 3 s each on 4 vCPUs (AMD EPYC), summing to 21 s.", "Its runs, timed or not, include those on the perfect crystal, and any on an element, but not those behind its hull of competing phases."]}}